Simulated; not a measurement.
{"formula": "Sr2YScSe4", "space_group": "P2/m", "property": "plasma frequency and Fermi velocity", "method": {"name": "r²SCAN+rVV10", "program": "The DFT code and BoltzTraP2 26.3.1", "known_error": "In our tests on 28 metals, its plasma frequencies missed the measured ones by 13% in the median and were mostly too high, most of all in the magnets Fe and FeSn, at 1.7 and 2.6 times the measured."}, "notes": ["BoltzTraP2 interpolated the bands from 5590 irreducible k-points. The sums over the Fermi surface are at 300 K, without spin–orbit coupling. The plasma frequency is Drude's, unscreened. All electrons are taken to have one mean free path λ, which isn't calculated. Correlations that make electrons heavier are left out."], "structure": {"cell": {"a": 7.147, "b": 4.125, "c": 7.319, "beta": 109.04}, "sites": [["Sr", "1a", 0, 0, 0], ["Sr", "1e", 0.5, 0.5, 0], ["Y", "1f", 0, 0.5, 0.5], ["Sc", "1g", 0.5, 0, 0.5], ["Se", "2m", 0.2491, 0, 0.7271], ["Se", "2n", 0.266, 0.5, 0.2776]], "relaxed_in": "r²SCAN+rVV10", "starting_structure": "a calculated one from the Alexandria database"}, "values": {"plasma_frequency_eV": 3.8, "rms_fermi_velocity_1e5_m_per_s": 5.63, "resistivity_times_mean_free_path_1e-16_ohm_m2": 20.2, "lowest_plasma_frequency_eV": 3.22, "highest_plasma_frequency_eV": 4.12, "resistivity_times_mean_free_path_along_best_axis_1e-16_ohm_m2": 17.5, "resistivity_times_mean_free_path_along_worst_axis_1e-16_ohm_m2": 26.8}, "ground_state": {"method": "r²SCAN+rVV10", "program": "dft", "energy_above_hull_meV_per_atom": 57, "magnetic_order": "none"}, "notes_on_the_results": {"notes": ["The plasma frequency is 4.12 eV along a, 3.98 along b and 3.22 normal to the ab plane, with a root mean square of 3.80. On their own k-mesh, these sums have 0.44 states per eV and atom at the Fermi level.", "The resistivity times λ is 17.5 × 10⁻¹⁶ Ω m² along a, 18.5 along b and 26.8 normal to the ab plane, with a harmonic mean of 20.2."]}, "run_times": {"this_property": ["r²SCAN+rVV10 single point with band energies, 11 runs (8 atoms, 240 k-points): from 10 s (bands at 113 k-points) to 36 s (bands at 1,863 k-points) on 16 vCPUs (AMD EPYC), summing to 4.1 min.", "BoltzTraP2, band interpolation and Boltzmann transport, 4 runs (8 atoms, 4 bands): from 4 s (113 irreducible k-points) to 24 s (2,057 irreducible k-points) on 4 vCPUs (AMD EPYC), summing to 38 s.", "BoltzTraP2, band interpolation and Boltzmann transport (8 atoms, 4 bands, 5,590 irreducible k-points): 2.4 min on 32 vCPUs (AMD EPYC).", "Together these used 2.4 vCPU-hours."]}}